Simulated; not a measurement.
{"formula": "Ca2Au6Zn9", "space_group": "P6/mmm", "property": "orbital make-up of the electronic states", "method": {"name": "r²SCAN, with Löwdin's projections of the states", "program": "our DFT code", "known_error": "In our tests on 61 crystals, our DFT code and VASP agreed within 0.05 eV on a centre and 1 point on a share nine times in ten, but another choice of orbitals often changes a share by 10 to 60% of itself, and typically moves a centre by 0.1 eV, or by 0.3 for an early metal's d and 0.7 for a metal's p."}, "notes": ["Our DFT code projects the states on free atoms' orbitals, made orthogonal by Löwdin's method, and our own script averages over energy, so counts and shares are approximate.", "A shell's centre is the mean energy of the middle 80% of its filled states, over all its element's atoms, and its marks are the means around their 10% and 90% points. Its count includes its share of the bonds, so a formally empty shell has one too.", "In our tests against measurement (in arXiv:1505.05245 and arXiv:2007.11150), r²SCAN put the d states of Zn and Cd 1.6 to 3.2 eV too high.", "Energies are from the Fermi level, and states are counted down to −12 eV, or −17 for Zn 3d. A shell may have gaps between its marks, so its centre is a mean and needn't be a level. Weight in a distant band can pull a mark far out, and the centre too.", "Densities of states are of both spins, and are converged to about 5%, except beside narrow peaks and in dips. Those at the Fermi level are averaged over about 0.1 eV, so beside a steep edge they take in its tail.", "The empty d shell of Ca is projected on for the shares, and not for the counts.", "The d shell of Ca is wide enough to take in part of the neighbours' states, so its weight at the Fermi level can be too high.", "These states are calculated without spin–orbit coupling, which would split Au 5d."], "caution": "Some of these results are doubtful; see the notes after them.", "structure": {"cell": {"a": 5.373, "c": 12.981}, "sites": [["Ca", "2e", 0, 0, 0.3386], ["Au", "2c", "1/3", "2/3", 0], ["Au", "4h", "1/3", "2/3", 0.3298], ["Zn", "3g", 0.5, 0, 0.5], ["Zn", "6i", 0.5, 0, 0.162]], "relaxed_in": "r²SCAN", "starting_structure": "a calculated one from the Alexandria database"}, "values": {"filled_shells": {"Au 5d": {"electrons_per_atom": 9.8, "centre_eV": -5.02, "lower_mark_eV": -6.7, "upper_mark_eV": -3.7}, "Zn 3d": {"electrons_per_atom": 10.0, "centre_eV": -7.76, "lower_mark_eV": -8.3, "upper_mark_eV": -7.0}}, "states_at_the_fermi_level_per_eV_per_atom": 0.37, "mean_states_per_eV_per_atom_in_ranges_from_the_fermi_level": {"−1.5 to 0 eV": 0.29, "−0.3 to 0 eV": 0.32, "0 to 0.3 eV": 0.39, "0 to 1.5 eV": 0.35}, "shares_at_the_fermi_level_percent": {"Ca 3d": 13, "Au 5d": 6, "Zn 3d": 1, "the rest": 79}, "states_at_the_fermi_level_per_eV_per_atom_of_its_element": {"Ca 3d": 0.42, "Au 5d": 0.066, "Zn 3d": 0.006}}, "ground_state": {"method": "r²SCAN", "program": "our DFT code", "energy_above_hull_meV_per_atom": 81, "magnetic_order": "none"}, "notes_on_the_results": {"notes": ["Within 1.5 eV of the Fermi level the density of states, per eV and atom and averaged over about 0.1 eV, is highest (0.46) at +0.40 eV. Within 1.5 eV of the Fermi level it is lowest (0.22) at −1.35 eV.", "The rest of the states lies in shells that aren't named, such as most elements' outer s, or in no orbital, as between the atoms. At the Fermi level it is so large that the named shells are a poor description. Most metals' empty p shells aren't projected on, so their neighbours' counts and shares take in part of that weight."]}, "run_times": {"this_property": ["Our DFT code, r²SCAN single point with density of states, 2 runs (17 atoms, 192 k-points, 980-point k-mesh for the density of states): 36 to 42 s each on 16 vCPUs (Intel Xeon).", "Of these, the runs added for the analysis of the shells (methods run: r²SCAN) used 11 vCPU-minutes.", "Of these, the runs added for the analysis of the Fermi level (methods run: r²SCAN) used 9.6 vCPU-minutes.", "A calculation may also rest on runs that weren't added for it."]}}